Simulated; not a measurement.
{"fragment": "CHCHCHCHC", "formula": "C5H4", "face": "Mo₅Si₃(110)", "about": "Part of a network of reactions for the thermal atomic layer deposition of Mo5Si3 on itself. The slab was cut from the crystal at rev-vdW-DF2's lattice (a = 9.661, c = 4.905 Å), and is 6.8 Å thick, with its lowest 39% of atoms held and Si outermost. In rev-vdW-DF2 it had the lowest surface energy of 18 endings of 3 low-index faces that aren't polar, each in its smallest cell, at chemical potentials midway between those of the film's equilibria with its two neighbouring solids. In rev-vdW-DF2's tests of this slab with Cl, CO and an adatom, a finer k-mesh than the energies' moved an energy of adsorption by up to 0.01 eV (0.7%), a wider cell (where the site was the same) by 0.010 eV (0.5%), and more held layers by 0.11 eV (5.8%), where the percentages are of those energies' mean size.", "method": "Plane-wave PAW DFT. rev-vdW-DF2 made the structures and vibrations, from starts that learned potentials proposed, and r²SCAN+rVV10, optB88-vdW and RPBE are single points on those structures. optB88-vdW is close kin to rev-vdW-DF2, so their agreement shows little, and RPBE has no dispersion, so it binds large fragments too weakly. A star marks what is adsorbed. Each fragment is alone in its cell on a clean face, where a film that grows is crowded and rough. Energies are electronic, with no zero-point energy unless they say so. The slab is Mo30Si24, with its lowest 21 atoms held, in a cell of 1.01 nm² by 25 Å, with a dipole correction. Its k-mesh is 2×2 shifted for structures and 3×3 for energies, which are extrapolated from a Gaussian smearing of 0.2 eV. Each energy had a search for lower electronic states. rev-vdW-DF2's also tested for a magnet, and the other methods have spin only where it found one. Free molecules and solids were relaxed in rev-vdW-DF2 too, in cells and meshes of their own, and each method has one cutoff for them and the slab. Atoms count as bonded within 1.22 times the sum of their covalent radii plus 0.1 Å, and hollows of different stacking aren't told apart. Wavenumbers are with the slab held still, so by the reduced mass the stretch of a bond to one of its atoms is too low, by up to about half where that atom is much the lighter.", "search": "The learned potential PET-MAD relaxed 112 starts, which were made by docking it at random sites. It then tried 96 changes to the lowest. Another learned potential relaxed 144 more starts. DFT relaxed 5 of the proposed structures.", "known_errors": ["Against 9 binding energies of H, O and small molecules on Ru, Rh and Ir, derived from measurements, the mean absolute error was 0.33 eV (29% of the mean size) in rev-vdW-DF2, 0.49 (43%) in r²SCAN+rVV10, 0.33 (29%) in optB88-vdW and 0.29 (25%) in RPBE. In rev-vdW-DF2, all of them were too strong. RPBE's error is mostly that of NH₃ and two alkanes, which it binds too weakly or not at all. In rev-vdW-DF2, 7 differences between them of over 0.2 eV (0.61 on average) were 25% off, and 100% had the right sign. So rev-vdW-DF2 missed our pass mark (0.2 eV and 25%, with differences under 50% off and 85% right in sign). Trends between faces are barely tested. No measured case had a halogen, a precursor or a large ligand, or was on Mo or a compound.", "A random 75 early fragments were searched again, about three times as hard and from another seed. In rev-vdW-DF2 that found a state over 0.1 eV lower (3% of a mean formation energy) in 6 of them, by at most 0.8 eV. The larger ones among them had had about 50 to 65 starts on PET-MAD, where later ones have 112."], "first_starts_that_became_something_else_on_PET-MAD": {"cyclo[CCH(CHCH)CH]*": 3, "CHCHCHCC* + H*": 1, "CHCHCHCCH*": 1, "cyclo[CCHCHCHCH]*": 1, "others": 1}, "formation_energy_eV": {"reaction": "5 CH4(g) → CHCHCHCHC* + 8 H2(g)", "rev-vdW-DF2": 5.42, "r²SCAN+rVV10": 6.12, "optB88-vdW": 5.41, "RPBE": 6.99, "range": "1.58 eV, 26% of their mean size (0.71 eV without RPBE)", "signs": "agree"}, "in_rev-vdW-DF2": {"bonded": "C to 2 Mo and 1 Si; C to 1 Mo; C to 1 Si (×2)", "bonds_to_the_slab_Å": {"C1–Si(s)": [1.9], "C1–Mo(s)": [2.11, 2.24], "C2–Mo(s)": [2.31], "C4–Si(s)": [1.97], "C8–Si(s)": [1.88]}, "own_bonds_Å": {"C1–C2": 1.41, "C2–H3": 1.1, "C2–C4": 1.54, "C4–H5": 1.1, "C4–C6": 1.49, "C6–H7": 1.1, "C6–C8": 1.35, "C8–H9": 1.09}, "bader_charge_e": -2.42, "bader_charges_e": {"C1": -1.12, "C2": -0.15, "H3": 0.04, "C4": -0.54, "H5": 0.03, "C6": -0.03, "H7": 0.04, "C8": -0.73, "H9": 0.04}, "work_function_eV": {"clean": 4.92, "with_it": 4.41}, "d_band_centre_of_the_bonded_atoms_when_clean_eV": -0.32, "largest_move_of_a_slab_atom_Å": 0.17, "poses_and_their_eV_above_it_on_the_structures_mesh": [["C to 2 Mo and 1 Si; C to 1 Mo; C to 1 Si (×2)", 0.0], ["C to 1 Mo and 2 Si; C to 1 Mo (×2); C to 2 Mo; C to 2 Si", 0.04], ["C to 2 Mo and 1 Si; C to 1 Mo; C to 2 Si", 0.11], ["C to 1 Mo and 2 Si; C to 2 Mo; H to 1 Mo", 0.42], ["C to 2 Mo and 1 Si (×2); H to 1 Mo", 0.46]], "structure_Å": "C1 0.00 0.00 0.35; C2 0.26 1.12 1.15; H3 -0.60 1.57 1.68; C4 1.62 1.62 1.67; H5 2.20 0.84 2.18; C6 1.45 2.86 2.50; H7 1.74 2.82 3.56; C8 0.94 3.98 1.96; H9 0.78 4.87 2.58; Si(s) 1.12 -1.04 -0.78; Mo(s) 0.11 1.73 -1.07; Mo(s) -1.64 -0.37 -0.92; Si(s) 2.55 2.19 0.03; Si(s) 0.67 4.11 0.11"}, "run_times": ["a search for a fragment's poses with the learned potential PET-MAD (63 atoms): 796 s on 16 vCPUs (Intel Xeon).", "relaxations with a learned potential, and not DFT (63 atoms): 28 s on one shared H100.", "rev-vdW-DF2 relaxation of a slab, 6 runs (54 to 63 atoms): 20 to 111 s each on 16 vCPUs (AMD EPYC, Intel Xeon).", "rev-vdW-DF2 single point on a slab, with a search for lower electronic states, 4 runs (54 to 63 atoms): 17 to 206 s each on 16 vCPUs (AMD EPYC, Intel Xeon).", "r²SCAN+rVV10 single point on a slab, with a search for lower electronic states, 2 runs (54 to 63 atoms): 51 to 113 s each on 16 vCPUs (AMD EPYC).", "optB88-vdW single point on a slab, with a search for lower electronic states, 2 runs (54 to 63 atoms): 31 to 41 s each on 16 vCPUs (AMD EPYC, Intel Xeon).", "RPBE single point on a slab, with a search for lower electronic states, 2 runs (54 to 63 atoms): 26 to 41 s each on 16 vCPUs (AMD EPYC, Intel Xeon).", "rev-vdW-DF2 force constants of an adsorbate by finite differences in the DFT code, 2 runs (63 atoms): 223 to 469 s each on 16 vCPUs (AMD EPYC, Intel Xeon)."]}